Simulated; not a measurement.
{"formula": "SrMnO(BO3)", "space_group": "Pnma", "property": "lattice thermal conductivity", "of": {"temperature_K": 600}, "method": {"name": "the phonons' Boltzmann equation with three-phonon, four-phonon and isotope scattering but none by spins, and wave-like tunnelling between branches, on forces from r²SCAN+U", "program": "The DFT code, phono3py 4.13 and FourPhonon 1.3, with our own scripts for the force constants", "known_error": "In our test of r²SCAN near 300 K on 7 crystals with such strongly damped phonons, it was typically a factor of 1.4 from the measured value, and mostly too low. None of those was a metal or a magnet, or held hydrogen."}, "notes": ["The crystal is taken as perfectly ordered, and any mixing of its elements on one kind of site, as in a solid solution, would usually lower the conductivity, and greatly if their masses differ widely.", "The conductivity is a mean over directions, for the perfect lattice as it is at 0 K, whether or not that survives to this temperature.", "The force constants were fitted to the forces in 50 randomly displaced supercells, with Born charges found by perturbation theory with PBEsol+U, on the crystal as relaxed in that, with a U of 3.9 eV on Mn.", "The forces are those of the ferromagnetic state that was calculated, at 0 K. Heat that the spins carry is left out, and so is their scattering of phonons. That scattering would lower the lattice's part, above all where the spins are disordered. In our test at 300 K, MnF₂, MnO and MnTe, and NiO and Fe₂O₃ with a U, came out at 0.7 to 1.4 times their measured conductivities, but Cr₂O₃ at 3.4 times.", "The strongest bonds set the cubic forces' share, which says little of a loosely held atom.", "The carriers' medians are weighted by the heat that each mode carries, and that of the free path needn't be the product of the other two. These medians follow whichever modes still carry the heat, so more scattering can raise them.", "Branches are counted from the lowest at each wavevector.", "The phonons' mesh has 175 wavevectors, and a listed mode's share of the heat is that of all its equivalent wavevectors together. The modes nearest Γ also stand for the longer waves that the mesh misses, so their shares, and those of the lowest frequencies, depend on the mesh. The four-phonon rates are sampled at random, so the lifetime and share of a mode that is scattered mostly that way can be far off.", "Tunnelling between branches is in the conductivity, and is left out of the shares of the heat and of the medians.", "An element's sites are numbered in the order in which the structure lists them.", "The heat capacity and the diffusivity too are the vibrations' alone.", "Wavevectors q are in the reciprocal axes of the conventional cell.", "The remaining notes are on the crystal's structure and ground state.", "In our tests on oxides, the gap in r²SCAN with a U missed measured ones by 0.5 eV on average, and was about as often too wide as too narrow.", "r²SCAN+U can choose the wrong magnetic order, or give one to a crystal that really has none."], "caution": "Some of these results are doubtful; see the notes after them.", "structure": {"cell": {"a": 6.152, "b": 5.986, "c": 8.987}, "sites": [["Sr", "4c", 0.0143, 0.25, 0.3521], ["Mn", "4a", 0, 0, 0], ["B", "4c", 0.1936, 0.25, 0.7427], ["O", "4c", 0.1259, 0.25, 0.0889], ["O", "4c", 0.2323, 0.25, 0.5915], ["O", "8d", 0.1725, 0.0478, 0.8168]], "relaxed_in": "r²SCAN+U (U = 1.7 eV on Mn)", "starting_structure": "a calculated one from the Open Quantum Materials Database"}, "values": {"conductivity_W_per_m_K": 1.9, "conductivity_by_axis_W_per_m_K": {"a": 1.5, "b": 2.3, "c": 1.8}, "isotopically_pure_conductivity_W_per_m_K": 2.0, "conductivity_in_100_nm_grains_W_per_m_K": 1.7, "conductivity_by_axis_within_one_100_nm_grain_W_per_m_K": {"a": 1.4, "b": 2.0, "c": 1.6}, "frequency_below_which_heat_is_carried_in_100_nm_grains_cm-1": {"50%": 70, "90%": 560}, "percent_of_heat_by_the_lowest_three_branches_in_100_nm_grains": 60, "lattice_thermal_diffusivity_mm2_per_s": 0.61, "isochoric_heat_capacity_MJ_per_m3_K": 3.07, "heat_carriers": {"median_free_path_nm": 9.5, "median_speed_km_per_s": 2.8, "median_lifetime_ps": 2.9, "percent_of_heat_capacity_that_carries_half_the_heat": 0.67}, "frequency_below_which_heat_is_carried_cm-1": {"50%": 64, "90%": 454}, "percent_of_heat_by_frequency_cm-1": {"0 to 100": 68, "100 to 200": 13, "200 to 300": 4, "300 to 400": 2, "400 to 500": 3, "500 to 600": 3, "600 to 700": 4, "over 700": 3}, "percent_of_heat_by_branch": {"1": 28, "2": 23, "3": 14, "4": 2, "5": 2, "6": 1, "7 to 84": 30}, "modes_that_carry_the_most_heat": [{"branch": 1, "at": "q = (1/5, 1/7, 0)", "equivalent_wavevectors": 4, "frequency_cm-1": 47, "speed_km_per_s": 3.5, "lifetime_ps": 7.8, "percent_of_heat": 3.8}, {"branch": 2, "at": "q = (0, 1/7, 0)", "equivalent_wavevectors": 2, "frequency_cm-1": 36, "speed_km_per_s": 4.5, "lifetime_ps": 10, "percent_of_heat": 3.6}, {"branch": 3, "at": "q = (0, 1/7, 0)", "equivalent_wavevectors": 2, "frequency_cm-1": 54, "speed_km_per_s": 6.3, "lifetime_ps": 5.0, "percent_of_heat": 3.5}, {"branch": 2, "at": "q = (1/5, 1/7, 1/5)", "equivalent_wavevectors": 8, "frequency_cm-1": 56, "speed_km_per_s": 3.5, "lifetime_ps": 4.0, "percent_of_heat": 3.1}, {"branch": 3, "at": "q = (0, 0, 1/5)", "equivalent_wavevectors": 2, "frequency_cm-1": 53, "speed_km_per_s": 6.5, "lifetime_ps": 4.4, "percent_of_heat": 3.0}, {"branch": 2, "at": "q = (0, 0, 1/5)", "equivalent_wavevectors": 2, "frequency_cm-1": 33, "speed_km_per_s": 4.2, "lifetime_ps": 10, "percent_of_heat": 2.9}, {"branch": 2, "at": "q = (1/5, 0, 1/5)", "equivalent_wavevectors": 4, "frequency_cm-1": 47, "speed_km_per_s": 3.5, "lifetime_ps": 6.0, "percent_of_heat": 2.9}, {"branch": 3, "at": "q = (1/5, 0, 0)", "equivalent_wavevectors": 2, "frequency_cm-1": 64, "speed_km_per_s": 5.7, "lifetime_ps": 3.2, "percent_of_heat": 2.7}], "heat_capacity_weighted_anharmonic_linewidth_percent_of_frequency": 5.7, "cubic_forces_at_classical_thermal_displacements_percent_of_harmonic": 19, "four_phonon_percent_of_heat_carrying_phonons_scattering": 19, "tunnelling_percent_of_conductivity": 30}, "ground_state": {"method": "r²SCAN+U", "program": "dft", "energy_above_hull_meV_per_atom": 0, "magnetic_order": "ferromagnetic", "kind_of_order_is_decided_in_this_method": false}, "notes_on_the_results": {"notes": ["The conductivity would be 20% higher without four-phonon scattering, and unchanged in the relaxation-time approximation.", "Our own correction for the longest sound waves, which phono3py's mesh samples poorly, gives 12% of the conductivity.", "The grains' walls are taken to scatter every phonon. The conductivity in grains includes 0.56 W/(m K) of tunnelling, which was calculated again with the walls' scattering added to the modes' widths. The values by axis within one grain include tunnelling.", "Tunnelling isn't calculated again for the mean values without four-phonon scattering and with one isotope of each element, but is held at 0.56 W/(m K).", "By the fitted force constants, the lowest optical mode at Γ is 74 cm⁻¹, with 63% of its kinetic energy on Sr, 26% on Mn and 11% on O; and the lowest mode of the waves that double the cell, at q = (0, 0, 1/2), is 58 cm⁻¹, moving the atoms mostly along a, with 47% of its kinetic energy on Sr, 27% on O (15% on O3) and 22% on Mn. A mode can be low because its atoms are heavy, so these shares needn't show which atom is held most loosely.", "At 600 K its phonons are strongly damped. Heat then also shifts their frequencies, which is left out, and can change the value by a third or more.", "A separate calculation of its harmonic spectrum, by frozen waves, found no imaginary mode at its own wavevectors.", "The remaining notes are on the crystal's structure and ground state.", "The magnetic order is undecided, since the lowest states are too close to rank with confidence.", "The gap depends on the order: in r²SCAN+U and on the same k-points, another state, with opposed spins and no net moment, has a gap that is 0.18 eV wider."]}, "run_times": {"this_property": ["Drawing of randomly displaced supercells: 3 s on 4 vCPUs (AMD EPYC).", "r²SCAN+U single point, 54 runs (spin-polarised): from 16 s (84 atoms, 4 k-points) to 76 s (140 atoms, 6 k-points) on 16 vCPUs (AMD EPYC), summing to 33 min.", "PBEsol+U single point, 2 runs (28 atoms, 36 k-points, spin-polarised): 17 to 32 s each on 4 vCPUs (AMD EPYC).", "PBEsol+U single point (28 atoms, 120 k-points, spin-polarised): 16 s on 16 vCPUs (AMD EPYC).", "PBEsol+U search for the lowest filling of the orbitals (28 atoms, 8 k-points, spin-polarised, light settings): 10 s on 4 vCPUs (AMD EPYC).", "PBEsol+U relaxation (28 atoms, 36 k-points, spin-polarised, 6 steps): 15 s on 16 vCPUs (AMD EPYC).", "PBEsol+U single point with band energies, 3 runs (28 atoms, 120 k-points, spin-polarised): from 17 s (bands at 7 k-points) to 32 s (bands at 67 k-points) on 16 vCPUs (AMD EPYC), summing to 71 s.", "PBEsol+U DFPT permittivity and Born charges with their ground state (28 atoms, 75 k-points, further k-points of its own for the field's response, spin-polarised): 71 s on 16 vCPUs (AMD EPYC).", "phono3py and FourPhonon, phonon Boltzmann transport with three-phonon scattering and randomly sampled four-phonon processes, after a fit of force constants to given forces (28 atoms, 175 three-phonon q-points): 6.3 min on 16 vCPUs (AMD EPYC).", "Together these used 11 vCPU-hours."]}}